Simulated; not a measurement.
{"formula": "Ti0.75Ir0.25O2", "space_group": "Pbca", "property": "random alloy", "of": {"alloy": "Ti1-xIrxO2", "x": 0.25}, "method": {"name": "r²SCAN on a special quasirandom cell of 48 atoms, at 0 K and without the entropy of mixing; the gap is HSE06's without spin–orbit coupling, from that cell's highest filled level to its lowest empty one", "program": "The DFT code, and icet 4.0 for the arrangement", "known_error": "We have no test on such magnets, and in our tests on 44 magnetic insulators of 3d metals HSE06 missed the measured gap by 0.7 eV on average."}, "notes": ["The gap is that of one small arrangement, whose outermost levels may lie on a few atoms, so it can differ in a larger cell.", "Without a U, r²SCAN's gap in a compound with moments on an open d shell can be several times too narrow, or missing.", "HSE06 can hold up the moments of an open d shell, and open a false gap in a compound that is really a metal, or make a real gap far too wide.", "r²SCAN can choose the wrong magnetic order for an end member, or give one to a crystal that really has none.", "Spin–orbit coupling is left out, though it is strong on Ir, and can change or remove the moments, and with them the order and any gap.", "The cell holds only 4 Ir atoms, so it is a rough stand-in for a random alloy.", "The distances are means over each shared site's 6 nearest atoms.", "The formation energy is relative to fcc Ir, ω-Ti (lower in r²SCAN than its usual form) and O₂ molecules.", "The TiO₂ on the hull lies 14 meV per atom below its usual form, which is in space group P4_2/mnm (COD 9001681)."], "caution": "Some of these results are doubtful; see the notes after them.", "values": {"band_gap_eV": 1.22, "mixing_energy_meV_per_atom": 33.2, "interaction_parameter_eV_per_shared_site": 0.531, "formation_energy_eV_per_atom": -2.646, "net_spin_moment_μB_per_atom": null, "mean_sizes_of_spin_moments_in_atomic_spheres_μB": {"Ir": 0.26}, "density_g_per_cm3": 5.89, "volume_Å3_per_atom": 10.89, "volume_above_vegards_law_percent": 0.2, "mean_nearest_neighbour_distances_Å": {"Ti–O": 1.97, "Ir–O": 1.99}}, "structure": {"cell": {"a": 5.22, "b": 9.159, "c": 5.468}, "sites": [[{"Ti": 0.75, "Ir": 0.25}, "8c", 0.1356, 0.1296, 0.1064], ["O", "8c", 0.0374, 0.7325, 0.1108], ["O", "8c", 0.1853, 0.5102, 0.3511]], "relaxed_in": "r²SCAN", "starting_structure": "one between the relaxed TiO2 and IrO2, both begun in the structure of TiO2, which is a measured one from the Crystallography Open Database"}, "ground_state": {"method": "r²SCAN", "program": "dft", "energy_above_hull_meV_per_atom": 86}, "notes_on_the_results": {"notes": ["Those differ slightly, which adds to the error of any difference between the runs, and can by itself fail a check.", "Among measured and predicted phases the hull is of TiO2 (I4_1/amd) and IrO2 (P4_2/mnm), and lies 53 meV per atom below the end members in this structure, from which the mixing energy is taken.", "The cell's spins were started in the antiferromagnetic order that was found for IrO2. No other start was tried, so a lower state may exist, and a real alloy's spins may be disordered. The mixing energy is taken from each end member's own lowest state, which for TiO2 has no moments.", "The cell's net moment of 0.04 μB per atom doesn't count as a value, since it depends on how this one arrangement shares the atoms between the two directions of spin.", "The structure is the supercell's average, in TiO2's symmetry, and the atoms lie up to 0.11 Å from its sites. A learned potential took the relaxation's first steps, and DFT finished it."]}, "run_times": {"this_property": ["r²SCAN single point, 2 runs (24 atoms): 13 s (150 k-points) and 14 s (36 k-points, spin-polarised) on 4 vCPUs (AMD EPYC).", "r²SCAN relaxation (24 atoms, 36 k-points, 6 steps): 9 s on 16 vCPUs (AMD EPYC).", "r²SCAN single point with band energies (24 atoms, 36 k-points, bands at 70 k-points): 9 s on 16 vCPUs (AMD EPYC).", "r²SCAN single point with band energies (24 atoms, 36 k-points, bands at 4 k-points): 7 s on 4 vCPUs (AMD EPYC).", "The learned potential PET-MAD, first guess at the structure, which DFT may not use (24 atoms): 14 s on 4 vCPUs (AMD EPYC).", "r²SCAN single point, 8 runs (24 atoms): from 14 s (64 k-points, light settings) to 49 s (64 k-points, spin-polarised, light settings) on 4 vCPUs (AMD EPYC), summing to 4.5 min.", "r²SCAN single point, 30 runs: from 10 s (24 atoms, 64 k-points, spin-polarised, light settings) to 4.6 min (48 atoms, 225 k-points, spin-polarised) on 16 vCPUs (AMD EPYC), summing to 18 min.", "r²SCAN relaxation, 4 runs (24 atoms): from 7 s (75 k-points, 2 steps) to 96 s (336 k-points, spin-polarised, 5 steps) on 16 vCPUs (AMD EPYC), summing to 2.3 min.", "r²SCAN single point with band energies, 4 runs (spin-polarised): from 90 s (24 atoms, 336 k-points, bands at 167 k-points) to 7.4 min (48 atoms, 225 k-points, bands at 182 k-points) on 16 vCPUs (AMD EPYC), summing to 18 min.", "The learned potential PET-OMat, relaxations of the shaken end members, with the choice of their supercell (48 atoms): 35 s on 4 vCPUs (AMD EPYC).", "icet and the learned potential PET-OMat, search for a special quasirandom structure, and its relaxation to start DFT from (48 atoms): 42 s on 4 vCPUs (AMD EPYC).", "r²SCAN relaxation, unconverged (48 atoms, 100 k-points, spin-polarised, 6 steps): 30 min on 16 vCPUs (AMD EPYC).", "r²SCAN relaxation (48 atoms, 100 k-points, spin-polarised, 6 steps): 29 min on 16 vCPUs (AMD EPYC).", "HSE06 single point with band energies (48 atoms, 18 k-points, bands at 2 k-points, spin-polarised): 3.5 min on 32 vCPUs (AMD EPYC).", "Together these used 28 vCPU-hours.", "Its runs, timed or not, include those on its pure end members."]}}